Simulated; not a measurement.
{"formula": "La2Se2S", "space_group": "Cmc2_1", "property": "relaxed structure and formation energy", "method": {"name": "r²SCAN+rVV10", "program": "dft", "known_error": "On compounds with a large volume per atom in our tests, it missed measured formation enthalpies by 0.06 eV per atom and volumes by 1.7% on average. Its competing phases and elements may have used one too. Put on one zero, their energies agreed within 0.13 meV per atom in nine of ten, but about one magnetic run in fifty ended in another state."}, "notes": ["A learned potential took the relaxation's first steps, and DFT finished it. No distortion of lower symmetry was looked for, except any that an order of spins or orbitals brings, so the crystal may be unstable against one.", "The hull is built from a list of measured and predicted phases of these elements, in the same method. Most of those were relaxed by a learned potential and then loosely by DFT, which in a few left the potential's cell as it was.", "A label such as La1 counts that element's sites, in the structure's order.", "The formation energy is relative to double hcp La, trigonal Se and orthorhombic S₈.", "Our list of phases has no other structure of this formula, so none was compared.", "The gap in r²SCAN+rVV10 is typically 20 to 30% too narrow, by our tests."], "structure": {"cell": {"a": 4.279, "b": 17.675, "c": 7.38}, "sites": [["La", "4a", 0, 0.0532, 0], ["La", "4a", 0, 0.3154, 0.029], ["Se", "4a", 0, 0.3082, 0.4695], ["Se", "4a", 0, 0.4671, 0.2047], ["S", "4a", 0, 0.1095, 0.3643]], "relaxed_in": "r²SCAN+rVV10", "before_relaxation": {"source": "a calculated one from the Alexandria database", "space_group": "Cmc2_1", "cell": {"a": 4.293, "b": 17.725, "c": 7.451}, "sites": [["La", "4a", 0, 0.0529, 0], ["La", "4a", 0, 0.316, 0.0265], ["Se", "4a", 0, 0.3078, 0.4639], ["Se", "4a", 0, 0.4672, 0.2042], ["S", "4a", 0, 0.1089, 0.3632]]}}, "values": {"formation_energy_eV_per_atom": -2.342, "energy_above_hull_meV_per_atom": 80, "cohesive_energy_eV_per_atom": 5.73, "band_gap_eV": 1.19, "gap_is_direct": false, "least_direct_gap_eV": 1.46, "density_g_per_cm3": 5.57, "volume_Å3_per_atom": 27.91, "magnetic_order": "none", "dimensions_of_bonding": 3, "is_polar": true, "nearest_neighbours_Å": {"La–S": 2.8, "La–Se": 2.98}, "neighbours": {"La1": "2 S at 2.87 and 3.04 Å and 6 Se (2 at 3.03, 2 at 3.08 and 2 at 3.26 Å)", "La2": "2 S at 2.80 Å and 5 Se (4 at 2.98 to 3.25 and 1 at 4.13 Å) [1 more Se at 4.53 Å]", "Se1": "6 La (5 at 3.09 to 3.26 and 1 at 4.13 Å)", "Se2": "5 La (1 at 2.98, 2 at 3.03 and 2 at 3.08 Å)", "S": "4 La (2 at 2.80, 1 at 2.87 and 1 at 3.04 Å)"}, "lowest_mixture_of_other_formulas": [{"formula": "La2Se3", "space_group": "Pnma", "share_of_atoms": 0.5, "formation_energy_eV_per_atom": -2.356, "structure_is_by_analogy": true}, {"formula": "La2SeS2", "space_group": "Pnma", "share_of_atoms": 0.5, "formation_energy_eV_per_atom": -2.487, "structure_is_from": "our own calculations"}], "energy_above_that_mixture_meV_per_atom": 80}, "notes_on_the_results": {"notes": ["Through its 6 Se and 2 S, La1 shares faces with 4 La, edges with 7 La, and corners with 6 La. Through its 5 Se and 2 S, La2 shares edges with 13 La, and corners with 4 La.", "No moments survive from a start with parallel spins.", "The band gap is indirect, from Γ to the zone-boundary point k = (0, 1, 0). The least direct gap lies at the zone-boundary point k = (0, 1, 0). Here k is in the reciprocal axes of the conventional cell."]}, "run_times": {"relaxation_and_ground_state": ["The learned potential PET-MAD, first guess at the structure, which DFT may not use (10 atoms): 10 s on 4 vCPUs (Intel Xeon).", "r²SCAN+rVV10 single point, 2 runs (10 atoms): 26 s (40 k-points, spin-polarised) and 28 s (160 k-points) on 4 vCPUs (AMD EPYC).", "r²SCAN+rVV10 relaxation (10 atoms, 40 k-points, 5 steps): 25 s on 4 vCPUs (AMD EPYC).", "r²SCAN+rVV10 single point with band energies (10 atoms, 40 k-points, bands at 62 k-points): 15 s on 16 vCPUs (AMD EPYC).", "r²SCAN+rVV10 single point with band energies (10 atoms, 40 k-points, bands at 8 k-points): 18 s on 4 vCPUs (AMD EPYC).", "Together these used 11 vCPU-minutes."]}}